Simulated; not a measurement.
{"reaction": "[Sc(C₂H₅NO₂)(OH)(H₂O)₄]²⁺ ⇌ [Sc(C₂H₄NO₂)(OH)(H₂O)₄]⁺ + H⁺", "what": "Loss of a proton from Sc(III) with 1 × glycinate, at a net charge of +2", "ligand": {"name": "glycinate", "as_a_neutral_molecule": "C₂H₅NO₂", "SMILES_without_its_movable_protons,_and_with_its_donors_numbered": "[NH2:1]CC([O-:2])=[O:3]"}, "about": "An equilibrium in water at 25 °C and infinite dilution, of the sort that decides what wet etches, cleans and polishes dissolve and keep in solution. A complex here has one central atom, and is given in its lowest form found, with whatever number of bound waters that has. Ions and ligands are crossed to fill series, so many of these species would really precipitate, polymerise or react further, or form too slowly to be seen, and none of that is considered.", "series": ["Loss of a proton from M(III) with 1 × glycinate, at a net charge of +2", "Loss of a proton from Sc(III) with 1 × L, at a net charge of +2", "Loss of a proton from Sc(III) with n × glycinate, at a net charge of +3 − n", "Loss of a proton from Sc(III) with 1 × glycinate, at a net charge of q"], "method": {"solvent": "There are two models of the water, both inside a continuum. The fuller one gives each solute 12 explicit outer waters, beyond any that are bound to its centre. The other has no outer waters. The continuum has no hydrogen bonds, and hydrates small or highly charged ions too weakly, so without outer waters a reaction that neutralises charge is often too favourable by many powers of ten.", "structures": "The learned potential OrbMol-v2, with a cheap continuum and corrections from DFT, searched the number of bound waters, the donors, the protons' places, the shape and the conformation. The lowest forms were then relaxed in B3LYP-D4 by PySCF, in C-PCM water with SMD's radii, with def2-SVP on H to F, def2-TZVP on heavier atoms (less the main groups' f functions), and diffuse functions on N, chalcogens and halogens. They were ranked by their free energy in ωB97M-V, the main method, less 8 kJ/mol for each bound water, which is our estimate of its gain from outer waters. The lowest was given outer waters, as were any close second and any likely form with one or two more bound waters, which may last only among outer ones. The lowest of those was then taken, by that method and the potential's vibrations, or by DFT's own where those were in doubt. It's used in every method. The model with no outer waters uses the form from which that cluster was begun, which needn't be its own lowest. Except under its clusters, a species is described below as it is with no outer waters.", "outer_waters": "The learned potential searched about 250 arrangements of the outer waters on that form, and B3LYP-D4 relaxed the whole of the likeliest cluster in which the solute keeps its protons and ligands. Its vibrations are from one-sided differences of DFT's forces, less the potential's estimate of their anharmonic error. A solute X has the chemical potential of X(H₂O)₁₂, less that of (H₂O)₁₂ at a twelfth of the liquid's concentration. One minimum so stands for the liquid's many arrangements. Bound waters may come off as it relaxes, which leaves more than 12 outer ones, and those further ones are subtracted at water's own chemical potential. The solute's conformation isn't searched again among the waters, so it may keep an inner hydrogen bond that they would really open. A free ligand, or an ion with only water's ligands, usually has the mean of two or three independent searches. Any CCSD(T) value with outer waters is ωB97M-V's, plus what CCSD(T) changes in the reaction without them, in which each proton is for this counted as H₃O⁺ less H₂O. There is none if a species has another form among the waters.", "free_energies": "All methods share the terms for nuclear motion: a rigid rotor with B3LYP-D4's unscaled harmonic vibrations, from differences of its forces, with Grimme's free-rotor entropy for modes under about 100 cm⁻¹. Small imaginary wavenumbers, which waters' nearly free turns often give, count as real. The terms include the spin's multiplicity and the symmetry number, which for a complex and its clusters is that of its donors on the nearest ideal polyhedron, halved if it's chiral and its ligand isn't. A linear complex has the whole molecule's, if that is larger. Other forms, conformers and orbital degeneracy aren't counted. Solutes are at 1 mol/L, and water is the pure liquid.", "energies": "Final energies are single points by PySCF, in the def2-TZVPD basis with density fitting, in SMD's continuum of water at 25 °C, with SMD18's radii for Br and I and at least 2 Å for each metal. Elements past Kr have def2's scalar-relativistic core potentials, and there is no other relativity, no spin–orbit coupling and no counterpoise correction. The second continuum is C-PCM, with 1.2 times the van der Waals radii (1.32 Å for H, and at least 2.4 Å for metals) and no surface tensions. The values in a vacuum are on the same structures. There most ions with two or more negative charges don't bind their last electrons, which only the basis holds in. CCSD(T) is a composite estimate of its basis limit in a vacuum, with ωB97M-V's solvation energy added: Hartree–Fock in quadruple zeta, MP2's correlation extrapolated from triple and quadruple zeta (both by PySCF), and Psi4's DLPNO-CCSD(T) less its local MP2 in triple zeta, with its normal cut-offs, but for a tight one on pairs and looser ones on triples. The bases are jun-cc-pV(n+d)Z for H, B to F and Al to Cl, cc-pwCVnZ for the d block, and aug-cc-pwCVnZ less its highest diffuse shell for the heavier p block, with core potentials from Cu on. The d block's outer cores and the heavier p block's d shells are correlated, and other cores are frozen. On 14 small reactions of ours, the local approximation was 0.014 eV (0.6% of their mean size) from canonical CCSD(T) on average, and at most 0.04 eV (3%), and bound every complex a little too weakly.", "water": "With outer waters, a water molecule's chemical potential is the step from (H₂O)₁₂ to (H₂O)₁₃, by the means of about 16 searches of each. Without them, it's that of one molecule in the continuum, at 55.34 mol/L.", "protons": "With outer waters, the proton's chemical potential is calculated, as the step from (H₂O)₁₂ to H⁺(H₂O)₁₂. Without them it isn't calculated: its hydration free energy is −1112.5 kJ/mol, which Tissandier and colleagues derived from measurements (as given by Kelly, Cramer and Truhlar, J. Phys. Chem. B 111, 408).", "properties": "Charges, spins and Wiberg's bond orders are of ωB97M-V's orbitals in SMD, in intrinsic atomic orbitals that are built on the free atoms' Hartree–Fock orbitals. The frontier levels are that calculation's too, where the lowest empty one is often a diffuse state, and the dipole is about the centre of mass.", "tests": "Of 464 species that were searched again with twice the starts, 13 came out over 14 kJ/mol lower with outer waters, which is 2.5 powers of ten in a constant, and 13 as much higher. The largest fall was 25 kJ/mol. Of 925 searches of outer waters on ions that had several, 1 ended over 25 kJ/mol above their middle one, or the lower of two. Such a stray is left out, but wouldn't be noticed in a complex with a ligand, which nearly always has only one. In 189 reactions with no outer waters, ωB97M-V/def2-QZVPPD was 2.9 kJ/mol from the main method on average (4.2% of their free energies' mean size). In 189 reactions with no outer waters, ωB97M-V by Psi4 was 0.9 kJ/mol from the main method on average (1.3% of their free energies' mean size).", "runs": "The runs below include those on rival forms, whose warnings needn't apply to the forms that are used."}, "results": [{"model": "with 12 outer waters", "equation": "[Sc(C₂H₅NO₂)(OH)(H₂O)₄]²⁺ ⇌ [Sc(C₂H₄NO₂)(OH)(H₂O)₄]⁺ + H⁺", "known_error": "Against 183 pKa values of complexes and oxoacids that were measured, or follow from measured constants, ωB97M-V's values with 12 outer waters were 1.6 powers of ten off on average (26% of their mean size), with a mean error of −0.3. The other methods' average misses were: PBE0-D3(BJ) 2.2, r²SCAN-D4 2.6, CCSD(T) 2.1 (on 81). Between like-charged cases that differ only in the ion or the ligand, the 1548 changes were off by 55% of their measured mean size, and 90% of the 1221 of a power of ten or more had the right sign. Within one oxidation state, the 563 changes were off by 80% of their measured mean size, and 85% of the 362 of a power of ten or more had the right sign. The check of ωB97M-V, whose marks were 2 powers of ten, 50% and 85%, was missed. For the 27 with this case's charges, the mean error was −0.4, with a standard deviation of 1.6. For the 4 with this ion, the mean error was −0.2. Too few have this ligand to give an error for those.", "scatter": "Independent searches of one solute's outer waters scatter by about 6 kJ/mol, which here is a standard deviation of about 1.4 in the value.", "pKa": {"ωB97M-V": 4.8, "PBE0-D3(BJ)": 3.5, "r²SCAN-D4": 4.3, "CCSD(T)": 5.3}, "agreement": "The 4 methods agree in sign, and span 1.8, or 37% of ωB97M-V's value. They share the structures and the model of the water, whose errors aren't in that spread."}, {"model": "with no outer waters", "equation": "[Sc(C₂H₅NO₂)(OH)(H₂O)₄]²⁺ ⇌ [Sc(C₂H₄NO₂)(OH)(H₂O)₄]⁺ + H⁺", "known_error": "Against 184 pKa values of complexes and oxoacids that were measured, or follow from measured constants, ωB97M-V's values with no outer waters were 3.7 powers of ten off on average (61% of their mean size), with a mean error of −1.6. The other methods' average misses were: PBE0-D3(BJ) 3.7, r²SCAN-D4 3.6, LC-ωPBE-D3(BJ) 3.8, CCSD(T) 4.3 (on 98). Between like-charged cases that differ only in the ion or the ligand, the 1583 changes were off by 91% of their measured mean size, and 87% of the 1256 of a power of ten or more had the right sign. Within one oxidation state, the 564 changes were off by 118% of their measured mean size, and 85% of the 363 of a power of ten or more had the right sign. The check of ωB97M-V, whose marks were 2 powers of ten, 50% and 85%, was missed. For the 27 with this case's charges, the mean error was −3.1, with a standard deviation of 2.6. For the 4 with this ion, the mean error was −1.9. Too few have this ligand to give an error for those.", "pKa": {"ωB97M-V": 2.2, "PBE0-D3(BJ)": 4.3, "r²SCAN-D4": 4.4, "LC-ωPBE-D3(BJ)": 4.7, "CCSD(T)": 4.3}, "agreement": "The 5 methods agree in sign, and span 2.5, or 114% of ωB97M-V's value. They share the structures and the model of the water, whose errors aren't in that spread.", "in_another_continuum": {"ωB97M-V in C-PCM": 0.6}}], "free_energy's_parts_kJ_per_mol": {"ωB97M-V energy in a vacuum": 744.8, "ωB97M-V SMD solvation": 431.7, "the protons' cited hydration": -1112.5, "B3LYP-D4 nuclear motion, with spin and symmetry": -51.3, "total with no outer waters": 12.7, "ωB97M-V change to the model with outer waters": 14.9, "total with 12 outer waters": 27.6}, "species": [{"species": "[Sc(C₂H₅NO₂)(OH)(H₂O)₄]²⁺", "spin": "singlet", "coordination_number": 7, "shape": "pentagonal bipyramidal", "opposite_each_other": ["H₂O and H₂O", "H₂O and OH", "H₂O and carboxyl O of C₂H₅NO₂"], "bonds_to_the_centre": [{"donor": "carboxyl O of C₂H₅NO₂", "B3LYP-D4_lengths_Å": [2.259, 2.274], "ωB97M-V_bond_orders": [0.3, 0.29]}, {"donor": "OH", "B3LYP-D4_lengths_Å": [1.926], "ωB97M-V_bond_orders": [0.87]}, {"donor": "H₂O", "B3LYP-D4_lengths_Å": [2.213, 2.229, 2.248, 2.248], "ωB97M-V_bond_orders": [0.33, 0.31, 0.28, 0.31]}], "ωB97M-V_charges_e": {"Sc": 1.4, "C₂H₅NO₂": 0.38, "H₂O, on average": 0.18, "OH": -0.48}, "the_ligands'_movable_protons_are_on": {"amine N": 1}, "most_positive_proton": {"on": "O", "ωB97M-V_charge_e": 0.438, "B3LYP-D4_bond_length_Å": 0.971}, "ωB97M-V_levels_eV": {"highest filled": -11.045, "lowest empty": 0.383}, "ωB97M-V_dipole_D": 14.5, "ωB97M-V_SMD_solvation_energy_kJ_per_mol": -892.3, "CCSD_T1_diagnostic": 0.0149, "B3LYP-D4_zero_point_energy_kJ_per_mol": 504.4, "symmetry_number": 1, "searched": {"relaxations by the learned potential": 176, "constitutions ranked by DFT": 32, "forms that DFT began to relax": 9}, "other_forms": [{"form": "[Sc(C₂H₅NO₂)(OH)(H₂O)₅]²⁺", "spin": "singlet", "shape": "capped octahedral", "donors": {"carboxyl O of C₂H₅NO₂": 1, "H₂O": 5, "OH": 1}, "the_ligands'_movable_protons_are_on": {"amine N": 1}, "free_energy_above_it_with_no_outer_waters_kJ_per_mol": {"ωB97M-V": 10.5, "PBE0-D3(BJ)": 7.8, "r²SCAN-D4": 7.6, "LC-ωPBE-D3(BJ)": 13.3}}, {"form": "[Sc(C₂H₄NO₂)(H₂O)₅]²⁺", "spin": "singlet", "shape": "capped trigonal prismatic", "donors": {"amine N of C₂H₄NO₂": 1, "carboxyl O of C₂H₄NO₂": 1, "H₂O": 5}, "free_energy_above_it_with_no_outer_waters_kJ_per_mol": {"ωB97M-V": 6.6, "PBE0-D3(BJ)": 4.4, "r²SCAN-D4": 14.2, "LC-ωPBE-D3(BJ)": 4.1}}], "B3LYP-D4_harmonic_wavenumbers_cm⁻¹": "32 50 67 77 79 92 104 118 122 138 147 156 158 162 169 180 196 222 224 238 244 251 282 285 300 312 321 343 362 368 480 518 524 543 554 586 594 693 891 927 1044 1100 1106 1327 1360 1406 1487 1524 1557 1568 1570 1571 1578 1582 1590 3107 3173 3407 3487 3488 3748 3754 3756 3758 3825 3834 3835 3839 3840", "B3LYP-D4_atoms_Å": "Sc 0.000 0.000 0.000; N 4.877 0.109 0.200; C 3.903 0.330 1.296; C 2.480 0.195 0.806; O 1.531 0.353 1.623; O 2.237 -0.073 -0.403; H 4.758 0.791 -0.562; H 5.843 0.199 0.547; H 4.091 -0.404 2.091; H 4.056 1.338 1.706; O 0.224 -0.619 -2.130; O -0.250 1.861 -0.430; O -2.119 -0.462 -0.592; O 0.176 -2.207 0.386; O -1.130 0.006 1.902; H 4.783 -0.830 -0.214; H -0.446 -1.173 -2.560; H 1.088 -0.955 -2.420; H -0.271 2.324 -1.278; H -2.354 -1.385 -0.782; H -2.496 0.064 -1.315; H 0.283 -2.838 -0.344; H -0.397 -2.640 1.040; H -2.020 -0.377 1.948; H -0.685 -0.207 2.738", "forms_compared_with_outer_waters": {"about": "Each is from its own search, and as DFT left it. Their free energies are by ωB97M-V and the learned potential's vibrations, and are unsure by about 10 kJ/mol. ", "forms": [{"form": "[Sc(C₂H₅NO₂)(OH)(H₂O)₄]²⁺", "spin": "singlet", "shape": "pentagonal bipyramidal", "donors": {"carboxyl O of C₂H₅NO₂": 2, "H₂O": 4, "OH": 1}, "the_ligands'_movable_protons_are_on": {"amine N": 1}, "free_energy_kJ_per_mol": 0}, {"form": "[Sc(C₂H₅NO₂)(OH)(H₂O)₅]²⁺", "spin": "singlet", "shape": "capped trigonal prismatic", "donors": {"carboxyl O of C₂H₅NO₂": 1, "H₂O": 5, "OH": 1}, "the_ligands'_movable_protons_are_on": {"amine N": 1}, "free_energy_kJ_per_mol": 3}]}, "its_clusters_with_outer_waters": [{"hydrogen_bonds_given_to_the_outer_waters": 10, "hydrogen_bonds_taken_from_them": 3, "ωB97M-V_charge_on_them_e": 0.6, "B3LYP-D4_bonds_to_the_centre_Å": {"carboxyl O of C₂H₅NO₂": [2.273, 2.337], "OH": [1.953], "H₂O": [2.18, 2.204, 2.23, 2.262]}, "ωB97M-V_chemical_potential_less_that_with_no_outer_waters_kJ_per_mol": -33.6}], "the_first_cluster's_B3LYP-D4_atoms_Å": "Sc 0.000 0.000 0.000; N 4.558 -1.398 0.535; C 3.958 -0.237 1.231; C 2.547 0.005 0.738; O 1.709 0.590 1.480; O 2.201 -0.400 -0.403; H 4.641 -1.257 -0.503; H 5.496 -1.596 0.904; H 3.948 -0.426 2.311; H 4.566 0.659 1.036; O 0.063 -1.403 -1.733; O 0.126 1.653 -1.034; O -2.107 -0.344 -0.441; O 0.142 -1.930 1.171; O -1.030 0.921 1.717; H 3.959 -2.242 0.670; H -0.672 -2.053 -1.854; H 0.900 -1.916 -1.878; H 0.823 1.857 -1.671; H -2.811 -0.262 0.243; H -2.529 -0.415 -1.332; H -0.540 -2.600 0.898; H 0.046 -1.865 2.157; H -1.967 0.671 1.901; H -0.562 0.951 2.588; O -0.296 -1.773 3.834; H 0.014 -0.855 4.043; H 0.207 -2.367 4.411; O 2.307 -2.918 -2.060; H 2.405 -3.223 -1.124; H 2.177 -3.718 -2.591; O -1.805 -3.681 0.520; H -1.582 -4.621 0.591; H -2.003 -3.522 -0.434; O 2.484 -3.335 0.640; H 1.654 -2.864 0.900; H 2.451 -4.201 1.072; O -2.842 -2.493 2.865; H -2.571 -2.951 2.040; H -1.993 -2.250 3.293; O 4.569 -1.326 -2.285; H 5.304 -1.811 -2.691; H 3.794 -1.935 -2.339; O -0.703 0.056 -4.021; H -0.280 -0.414 -3.268; H -0.439 -0.442 -4.809; O -3.527 -0.119 1.830; H -4.399 0.218 2.082; H -3.400 -1.001 2.277; O -3.089 -0.683 -2.942; H -3.901 -0.279 -3.284; H -2.338 -0.339 -3.490; O -2.077 -3.082 -2.133; H -2.639 -2.368 -2.514; H -1.999 -3.763 -2.818; O 0.547 0.782 3.930; H 1.285 0.800 3.288; H 0.730 1.464 4.621; O 1.051 2.672 5.854; H 1.097 2.305 6.752; H 0.361 3.353 5.905"}, {"species": "[Sc(C₂H₄NO₂)(OH)(H₂O)₄]⁺", "spin": "singlet", "coordination_number": 7, "shape": "pentagonal bipyramidal", "opposite_each_other": ["H₂O and OH"], "bonds_to_the_centre": [{"donor": "carboxyl O of C₂H₄NO₂", "B3LYP-D4_lengths_Å": [2.132], "ωB97M-V_bond_orders": [0.43]}, {"donor": "amine N of C₂H₄NO₂", "B3LYP-D4_lengths_Å": [2.333], "ωB97M-V_bond_orders": [0.32]}, {"donor": "OH", "B3LYP-D4_lengths_Å": [1.939], "ωB97M-V_bond_orders": [0.85]}, {"donor": "H₂O", "B3LYP-D4_lengths_Å": [2.251, 2.266, 2.28, 2.326], "ωB97M-V_bond_orders": [0.28, 0.3, 0.29, 0.26]}], "ωB97M-V_charges_e": {"Sc": 1.37, "C₂H₄NO₂": -0.51, "H₂O, on average": 0.16, "OH": -0.5}, "most_positive_proton": {"on": "O", "ωB97M-V_charge_e": 0.437, "B3LYP-D4_bond_length_Å": 0.971}, "ωB97M-V_levels_eV": {"highest filled": -10.177, "lowest empty": 0.424}, "ωB97M-V_dipole_D": 22.91, "ωB97M-V_SMD_solvation_energy_kJ_per_mol": -460.6, "CCSD_T1_diagnostic": 0.0151, "B3LYP-D4_zero_point_energy_kJ_per_mol": 469.9, "symmetry_number": 0.5, "searched": {"relaxations by the learned potential": 176, "constitutions ranked by DFT": 32, "forms that DFT began to relax": 9}, "other_forms": [{"form": "[Sc(C₂H₄NO₂)(OH)(H₂O)₃]⁺", "spin": "singlet", "shape": "octahedral", "donors": {"amine N of C₂H₄NO₂": 1, "carboxyl O of C₂H₄NO₂": 1, "OH": 1, "H₂O": 3}, "free_energy_above_it_with_no_outer_waters_kJ_per_mol": {"ωB97M-V": -3.4, "PBE0-D3(BJ)": -8.3, "r²SCAN-D4": -1.5, "LC-ωPBE-D3(BJ)": -10.1}}, {"form": "[Sc(C₂H₅NO₂)(OH)₂(H₂O)₃]⁺", "spin": "singlet", "shape": "octahedral", "donors": {"carboxyl O of C₂H₅NO₂": 1, "H₂O": 3, "OH": 2}, "the_ligands'_movable_protons_are_on": {"amine N": 1}, "free_energy_above_it_with_no_outer_waters_kJ_per_mol": {"ωB97M-V": 10.2, "PBE0-D3(BJ)": 4.1, "r²SCAN-D4": 1.9, "LC-ωPBE-D3(BJ)": 7.0}}], "B3LYP-D4_harmonic_wavenumbers_cm⁻¹": "34 54 68 77 88 106 111 133 139 148 152 158 170 185 190 196 217 233 243 246 267 292 307 318 338 342 372 396 402 480 484 509 538 553 559 582 589 720 926 939 1057 1085 1162 1314 1349 1391 1430 1556 1568 1572 1578 1591 1643 3065 3122 3481 3555 3748 3751 3753 3756 3826 3829 3834 3838 3845", "B3LYP-D4_atoms_Å": "Sc 0.000 0.000 0.000; N 0.113 -0.525 2.270; C 1.423 -1.077 2.638; C 2.493 -0.566 1.680; O 2.050 -0.056 0.583; O 3.694 -0.680 1.962; H -0.054 0.347 2.778; H -0.636 -1.162 2.547; H 1.712 -0.850 3.675; H 1.397 -2.173 2.533; O 1.262 0.677 -1.756; O -0.181 -1.848 -0.558; O -1.476 0.568 -1.706; O -2.125 0.121 0.819; O -0.079 2.181 0.549; H -2.363 0.569 1.646; H -0.962 -2.368 -0.789; H 0.958 1.359 -2.375; H -1.488 1.501 -1.977; H 0.568 2.797 0.170; H 2.174 0.903 -1.515; H -2.750 0.441 0.148; H -1.357 0.064 -2.527; H -0.924 2.659 0.578", "forms_compared_with_outer_waters": {"about": "Each is from its own search, and as DFT left it. Their free energies are by ωB97M-V and the learned potential's vibrations, and are unsure by about 10 kJ/mol. ", "forms": [{"form": "[Sc(C₂H₄NO₂)(OH)(H₂O)₄]⁺", "spin": "singlet", "shape": "pentagonal bipyramidal", "donors": {"amine N of C₂H₄NO₂": 1, "carboxyl O of C₂H₄NO₂": 1, "H₂O": 4, "OH": 1}, "free_energy_kJ_per_mol": 0}, {"form": "[Sc(C₂H₄NO₂)(OH)(H₂O)₃]⁺", "spin": "singlet", "shape": "octahedral", "donors": {"amine N of C₂H₄NO₂": 1, "carboxyl O of C₂H₄NO₂": 1, "OH": 1, "H₂O": 3}, "free_energy_kJ_per_mol": 1}, {"form": "[Sc(C₂H₄NO₂)(OH)(H₂O)₅]⁺", "spin": "singlet", "shape": "dodecahedral", "donors": {"amine N of C₂H₄NO₂": 1, "carboxyl O of C₂H₄NO₂": 1, "H₂O": 5, "OH": 1}, "free_energy_kJ_per_mol": 19}]}, "its_clusters_with_outer_waters": [{"hydrogen_bonds_given_to_the_outer_waters": 9, "hydrogen_bonds_taken_from_them": 4, "ωB97M-V_charge_on_them_e": 0.36, "B3LYP-D4_bonds_to_the_centre_Å": {"carboxyl O of C₂H₄NO₂": [2.155], "amine N of C₂H₄NO₂": [2.348], "OH": [2.003], "H₂O": [2.203, 2.21, 2.291, 2.3]}, "ωB97M-V_chemical_potential_less_that_with_no_outer_waters_kJ_per_mol": -25.7}], "the_first_cluster's_B3LYP-D4_atoms_Å": "Sc 0.000 0.000 0.000; N 0.341 -0.801 2.180; C 1.763 -0.892 2.524; C 2.552 0.119 1.706; O 1.953 0.599 0.686; O 3.721 0.411 2.031; H -0.122 -0.131 2.799; H -0.126 -1.697 2.325; H 1.963 -0.742 3.596; H 2.143 -1.889 2.253; O 1.089 0.737 -1.767; O 0.221 -1.864 -0.699; O -1.673 0.262 -1.543; O -2.051 -0.520 0.902; O -0.544 2.060 0.585; H -2.395 -0.027 1.698; H -0.288 -2.548 -0.229; H 0.711 0.812 -2.676; H -1.702 1.140 -2.001; H 0.010 2.801 0.208; H 1.834 1.381 -1.698; H -2.638 -0.280 0.164; H -1.552 -0.410 -2.249; H -1.495 2.370 0.569; O -1.844 2.631 -2.841; H -2.750 2.834 -2.499; H -1.257 3.278 -2.421; O -0.458 2.030 3.370; H -0.357 2.163 2.399; H -0.385 2.912 3.763; O 3.026 2.641 -1.552; H 3.452 2.972 -2.356; H 3.759 2.456 -0.902; O -0.703 -1.732 -3.193; H -1.220 -2.516 -3.426; H -0.302 -1.912 -2.289; O 4.938 2.074 0.266; H 5.218 2.856 0.764; H 4.498 1.482 0.934; O -0.048 0.799 -4.268; H -0.792 1.382 -4.024; H -0.372 -0.111 -4.104; O 0.977 4.034 -0.385; H 0.525 4.562 -1.060; H 1.735 3.605 -0.853; O -4.313 2.914 -1.700; H -4.807 3.764 -1.821; H -4.923 2.212 -1.975; O -3.058 2.869 0.766; H -3.382 2.217 1.415; H -3.601 2.777 -0.050; O -1.755 -3.314 0.998; H -2.479 -3.751 0.524; H -1.999 -2.364 1.012; O -2.938 0.977 2.924; H -3.377 0.574 3.688; H -2.099 1.380 3.263; O -5.538 5.336 -1.974; H -6.299 5.459 -1.385; H -5.888 5.509 -2.863"}], "run_times": ["a search by a learned potential (OrbMol-v2, with a cheap continuum), with single points and forces by B3LYP-D4 in C-PCM water in PySCF, 2 runs (30 to 31 atoms): 1,005 to 1,222 s each on 8 vCPUs (AMD EPYC, Intel Xeon).", "relaxation of the likeliest forms by B3LYP-D4 in C-PCM water, in PySCF (31 atoms): 765 s on 16 vCPUs (AMD EPYC).", "a search by a learned potential (OrbMol-v2, with a cheap continuum), with single points by B3LYP-D4 in C-PCM water in PySCF (3 atoms): 18 s on 8 vCPUs (AMD EPYC).", "relaxation of the likeliest forms by B3LYP-D4 in C-PCM water, in PySCF (3 atoms): 17 s on 4 vCPUs (AMD EPYC).", "vibrations by B3LYP-D4 in C-PCM water, in PySCF (3 atoms): 5 s on 4 vCPUs (AMD EPYC).", "def2-TZVPD single points in PySCF, in four functionals in SMD water, and in ωB97M-V also in C-PCM and a vacuum, 8 runs (3 to 25 atoms): 11 to 1,245 s each on 4 vCPUs (AMD EPYC).", "def2-TZVPD single points in PySCF, in four functionals in SMD water, and in ωB97M-V also in C-PCM and a vacuum (28 atoms): 737 s on 8 vCPUs (Intel Xeon).", "vibrations by B3LYP-D4 in C-PCM water, in PySCF, 6 runs (21 to 28 atoms): 387 to 886 s each on 16 vCPUs (AMD EPYC, Intel Xeon).", "a search for forms with more bound waters by a learned potential (OrbMol-v2, with a cheap continuum), with single points by B3LYP-D4 in C-PCM water in PySCF, 2 runs (27 to 31 atoms): 91 to 94 s each on 8 vCPUs (Intel Xeon).", "a search of outer waters by a learned potential (OrbMol-v2, with a cheap continuum), 5 runs (57 to 64 atoms): 1,036 to 1,702 s each on 32 vCPUs (AMD EPYC, Intel Xeon).", "relaxation with outer waters by B3LYP-D4 in C-PCM water, in PySCF, 3 runs (57 to 61 atoms): 1,134 to 2,810 s each on 16 vCPUs (AMD EPYC, Intel Xeon).", "def2-TZVPD single points in PySCF, in three functionals in SMD water, 5 runs (57 to 64 atoms): 1,094 to 1,407 s each on 32 vCPUs (AMD EPYC, Intel Xeon).", "relaxation with outer waters by B3LYP-D4 in C-PCM water, in PySCF, 2 runs (63 to 64 atoms): 746 to 1,878 s each on 32 vCPUs (AMD EPYC).", "vibrations with outer waters by B3LYP-D4 in C-PCM water, in PySCF, 6 runs (60 to 61 atoms): 1,839 to 3,821 s each on 32 vCPUs (AMD EPYC, Intel Xeon).", "relaxation of the likeliest forms by B3LYP-D4 in C-PCM water, in PySCF (27 atoms): 1,024 s on 8 vCPUs (AMD EPYC)."]}